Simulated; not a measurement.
{"formula": "CuNbF6", "space_group": "R-3", "property": "effective masses", "method": {"name": "r²SCAN without spin–orbit coupling or phonons, as the bare bands' conductivity masses, averaged over each edge's carriers at 300 K", "program": "The DFT code and BoltzTraP2 26.3.1"}, "notes": ["A carrier's mass is the harmonic mean over directions.", "The distance to the next band is the least at one k-point, among the states within 0.1 eV of the edge.", "Coordinates of k are in the reciprocal axes of the conventional cell.", "The remaining notes are on the crystal's structure and ground state.", "r²SCAN puts Cu's and Ag's filled d levels too high, so such a compound's gap is typically 1 to 2 eV too narrow, and can close."], "caution": "Some of these results are doubtful; see the notes after them.", "values": {"electron_mass_mₑ": 8.0, "electron_masses_by_direction_mₑ": {"in the ab plane": 6.5, "along c": 15}, "electron_density_of_states_mass_mₑ": 18, "effective_density_of_conduction_states_at_300_K_per_cm3": 1.9e+21, "conduction_bottom_at": "zone-boundary point k = (0, 0.5, 1)", "distance_to_the_next_conduction_band_eV": 0.01, "hole_mass_mₑ": 4.7, "hole_masses_by_direction_mₑ": {"in the ab plane": 4.9, "along c": 4.3}, "hole_density_of_states_mass_mₑ": 24, "effective_density_of_valence_states_at_300_K_per_cm3": 2.9e+21, "valence_top_at": "zone-boundary point k = (0.5, 0, 0.5)", "distance_to_the_next_valence_band_eV": 0.0}, "structure": {"cell": {"a": 5.155, "c": 14.287}, "sites": [["Cu", "3a", 0, 0, 0], ["Nb", "3b", 0, 0, 0.5], ["F", "18f", 0.0191, 0.3756, 0.245]], "relaxed_in": "r²SCAN", "starting_structure": "a calculated one, made by putting other elements into a structure from the Materials Project or the Crystallography Open Database and relaxing it with the learned potential PET-OMat"}, "ground_state": {"method": "r²SCAN", "program": "dft", "energy_above_hull_meV_per_atom": 24, "magnetic_order": "none"}, "notes_on_the_results": {"notes": ["The gap of these bands, 0.92 eV, is well under HSE06's with spin–orbit coupling, 1.92, so their edges may be other states than the real ones, or have other shapes."], "on_the_method": {"known_error": "We have no test on bands as narrow as its electrons' and holes', whose masses depend strongly on the functional, and whose real carriers often hop as small polarons."}}, "run_times": {"this_property": ["r²SCAN single point with band energies, 2 runs (8 atoms, 6×6×6 k-mesh): 9 s (bands at 1 k-point) and 10 s (bands at 78 k-points) on 4 vCPUs (AMD EPYC).", "r²SCAN single point with band energies, 4 runs (8 atoms, 6×6×6 k-mesh): from 7 s (bands at 295 k-points) to 9 s (bands at 320 k-points) on 16 vCPUs (AMD EPYC), summing to 31 s.", "BoltzTraP2, band interpolation and Boltzmann transport (8 atoms, 5 bands, 596 irreducible k-points): 9 s on 4 vCPUs (AMD EPYC).", "Together these used 10 vCPU-minutes."]}}